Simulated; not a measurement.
{"formula": "Sc8Ru2Al", "space_group": "Imm2", "property": "Mössbauer parameters", "of": {"nucleus": "99Ru"}, "method": {"name": "r²SCAN", "program": "dft", "known_error": "In our tests its isomer shifts missed 11 measured ones by 0.06 mm/s on average, of a range of 1.9."}, "notes": ["The parameters are for atoms at rest. Velocities are for the γ ray of 89.4 keV. The coupling is eQVzz, for the excited level's tabulated quadrupole moment Q of +231 mb (Stone, IAEA, INDC(NDS)-0833, 2021).", "The isomer shift is against Ru metal, from the density at the nucleus by a straight line that is fitted to the measured shifts of 11 sites. Four of those are complex ions, which we calculated in salts of our own choice. We haven't compared this nucleus's calculated couplings with measured ones."], "values": {"sites": {"Ru": {"isomer_shift_mm_per_s": 0.16, "quadrupole_coupling_mm_per_s": 0.6, "Vzz_1e21_V_per_m2": 7.77, "asymmetry": 0.7, "Vzz_axis": "towards a neighbouring Sc"}}}, "structure": {"cell": {"a": 4.864, "b": 14.676, "c": 6.434}, "sites": [["Sc", "2a", 0, 0, 0], ["Sc", "2b", 0, 0.5, 0.2285], ["Sc", "4d", 0, 0.1691, 0.646], ["Sc", "4d", 0, 0.2083, 0.1111], ["Sc", "4d", 0, 0.3884, 0.7876], ["Ru", "4d", 0, 0.3301, 0.4108], ["Al", "2a", 0, 0, 0.4339]], "relaxed_in": "r²SCAN", "starting_structure": "a calculated one from the Alexandria database"}, "ground_state": {"method": "r²SCAN", "program": "dft", "energy_above_hull_meV_per_atom": 44, "magnetic_order": "none"}, "notes_on_the_results": {"notes": ["By Löwdin's projections, Ru's d orbitals hold 7.58 electrons, and dxy + dx²−y² − (dxz + dyz)/2 − dz² is −0.02, with z along the axis of Vzz. These counts move charge from anions to cations, so they compare only between sites with like neighbours, and to about 0.03 electron. A positive imbalance makes Vzz more positive, but uneven p orbitals, which aren't counted, often outweigh it."]}, "run_times": {"this_property": ["r²SCAN single point with electric field gradients, 2 runs (11 atoms): 11 s (432 k-points) and 26 s (960 k-points) on 16 vCPUs (AMD EPYC).", "r²SCAN single point (11 atoms, 432 k-points): 18 s on 16 vCPUs (AMD EPYC).", "Together these used 15 vCPU-minutes."]}}